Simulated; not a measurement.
{"property": "capture of carriers at a defect's level", "host": "monoclinic HfO₂", "formula": "HfO2", "space_group": "P2_1/c", "defect": "Hg on a site of Hf", "symbol": "Hg_Hf", "level": "(-1/-2)", "series": ["Capture at the levels of Hg_Hf in monoclinic HfO₂", "Capture at the (-1/-2) level of Hg_Hf in monoclinic HfO₂, alone and with a neighbouring defect", "Capture at the (-1/-2) level of defects on a site of Hf in monoclinic HfO₂", "Capture at the (-1/-2) level of Hg on a cation's site, in several hosts"], "method": "Every value is calculated by DFT, and not measured, in our plane-wave PAW DFT code. Each is under its method's name: the screened hybrid HSE06; DD-r²SCAN, which is r²SCAN with a share of 1/ε∞ = 0.22 of unscreened exact exchange; the middle-range hybrid HISS; or plain r²SCAN, whose gap is too narrow. The cell has 144 sites, on r²SCAN's lattice, with one mean-value k-point and smooth cutoffs centred on 510 eV (HSE06 and HISS) and 540 eV (DD-r²SCAN and r²SCAN). Each charge's start came from a search of many sites, shapes and spins in r²SCAN and HSE06. HSE06 relaxed those starts. To find two states that a downhill path joins, one charge's structure is then given the other charge and relaxed. Each method relaxed both states at those spins, and followed each along the line through the minima, with closed shells kept unpolarised. Lower electronic states were searched for at both minima's structures, and not at the other points. The points take a looser SCF tolerance than the default, which moved a test's energy by under 0.2 meV. Where the carrier leaves its orbital on the defect, the difference of the two curves is extended as a straight line. Levels have Kumagai and Oba's correction (Phys. Rev. B 89, 195205), and count from that method's own band edges. The ions beyond the cell are added, as a second vibration that a point charge displaces, to the relaxation energies, Huang–Rhys factors, light, barriers and cross-sections. Cross-sections follow Alkauskas, Yan and Van de Walle (Phys. Rev. B 90, 075202), on each method's anharmonic curves. All take HSE06's electron–phonon coupling with the bands within 26 meV of the edge, uncorrected for the cell's charge, and a point charge's Sommerfeld factor at HSE06's harmonic mean mass. That analysis is by our own code. There is no spin–orbit coupling, dispersion term, vibrational entropy or narrowing of the gap by vibrations.", "lab_check": {"result": "This kind missed most of the marks that were set before it was compared with measurements. Only its levels passed. The figures are HSE06's, mostly for Si, Ge and GaN, and no gate oxide or silicon nitride was checked.", "levels": "Passed in HSE06 and DD-r²SCAN, and missed in the other two. 55 of 57 were found, and missed by 0.13 eV on average (10% of the gap), and by up to 0.67. DD-r²SCAN's missed by 0.13, HISS's by 0.18 and r²SCAN's by 0.28. Differences within a host missed by 0.14 eV, which is 90% of their mean size, though those over 0.2 eV had the right sign in 93% of pairs. The only three in oxides (Ga₂O₃ and ZnO) were all about 0.4 eV too shallow (34 to 71% of their depth). HSE06's gaps of GaN and AlN are 8% too narrow, and the other hybrids' 5 to 16% too wide. Oxides' gaps may be further off.", "relaxation_energies": "Missed. 20 were too large by 0.17 eV on average (53% of the measured mean), as an offset and not a factor, and the other hybrids' were larger still. In GaN about 0.07 eV of that comes from how the measured ones are defined. Changes within a host were good to 28%, and those over 0.1 eV had the right sign in 96% of pairs. Ten phonon energies were 37% too low, largely as they leave out the ions beyond the cell.", "light": "Missed. All 16 energies were too low, by 0.45 eV on average (17%; DD-r²SCAN's missed by 12% and HISS's by 11%) and by up to 1.3 in ZnO, though changes over 0.2 eV within a host all had the right sign. Ten widths in GaN were within 11% on average, but their order was unreliable.", "cross_sections": "Missed badly. 30 of 44 got a value. The 16 that release under three times their relaxation energy were off by a median factor of 10, and by up to 10⁵. The other 14 were off by a median factor of about 6,000, and by up to 10¹⁰ or more, nearly all too low, as were all 7 at attractive centres.", "barriers": "Missed. The cross-sections' own had a value for only 11, which missed by 0.02 eV on average, or as much as their size. Of the 16 classical barriers on the curves, 8 were under 0.1 eV, and the rest were 0.12 to 2.3 eV. So a high barrier or a small cross-section here doesn't show that the real capture is slow."}, "known_error": "A random sample, of 69 levels of 25 defects, was repeated in HSE06 in a cell about twice as large, at one k-point. In gaps over 2 eV the levels moved by 0.3% of the gap on average, the relaxation energies by 1.5% of their mean and the barriers by 5% of theirs. In narrower gaps those were 1.3%, 7% and 27%, the last mostly in a few cases. Cross-sections typically moved under twofold, but at worst by over 10⁵ (in Ge). By the later, fuller set of those repeats, about one in nine distances between the minima, and one in seven Huang–Rhys factors, moved by 10% or more. Searching 26 crossings in all coordinates changed their barriers by about 20% of their mean, and lowered 5 by over 0.1 eV. In a small cell, VASP's HSE06 repeated 172 sums of the two relaxation energies to 0.3% of their mean in the wider gaps, and to 0.5% in the narrower. In one more it ended in another electronic state, and was 55% higher. A barrier that rests on an extended curve is rough. Searching 47 defects again, with three times the random moves, found a state that was over 0.1 eV lower at 5 of their 154 stable charges (3%), all in oxides.", "definitions": "Q is the mass-weighted distance along the straight line from the higher charge's minimum (x = 0) to the lower's (x = 1). A charge's relaxation energy is its energy at the other's structure above its own minimum. Its phonon energy is from the cell's curvature along Q about that minimum, and its Huang–Rhys factor counts the phonons in its relaxation. A barrier on the curves is the least classical energy at which the two states meet, with the carrier at its band's edge. Tunnelling or a crossing off the line can make a real activation energy far lower, and a repulsive centre's field adds to it. Marcus's is (released − λ)²/4λ, for the mean relaxation energy λ, where the two are within twofold. A capture is inverted if it releases more than the final charge's relaxation energy. Light's energies are vertical ones, between the level and that band's edge. They're given where they lie in the gap and both charges keep the carrier on the defect, and don't show that it glows. A width is at half height, for a Gaussian. It takes one vibration along the line for all those in the cell, and so is narrower than they would give wherever soft and stiff ones both take part. A cross-section is for direct capture by many phonons alone, into one final structure, and is the coefficient over √(3kT/m), with the density-of-states mass. It leaves out capture through excited or hydrogen-like states, other vibrations, Auger capture and light, so a real one can be far larger. The carrier is taken to be in its band, though many oxides trap holes by themselves. A host's atom between the sites, with an empty site beside it, has sometimes just swung aside by about 1 Å, with its bonds whole. A small v is a vacancy.", "notes_with_values_in_HSE06_unless_they_name_another_method": ["In this host HSE06 traps a hole with no defect, about 0.11 eV from its band's edge. So a defect binds one only by as much as its level is deeper than that.", "Some of these results are doubtful; see the notes after them."], "band_gap_eV": {"HSE06": 5.72, "DD-r²SCAN": 6.58, "HISS": 6.58, "r²SCAN": 4.59}, "level_above_valence_band_eV": {"HSE06": 1.43, "DD-r²SCAN": 1.81, "HISS": 1.84, "r²SCAN": 0.92}, "distance_between_the_minima_u½Å": {"HSE06": 2.94, "DD-r²SCAN": 3.06, "HISS": 3.2, "r²SCAN": 2.51}, "longest_move_of_an_atom_Å": {"HSE06": 0.14, "DD-r²SCAN": 0.15, "HISS": 0.16, "r²SCAN": 0.12}, "part_of_each_relaxation_energy_from_ions_beyond_the_cell_eV": 0.28, "states": [{"charge": -1, "net_spin_μB": 1, "structure_in_HSE06": "One Hg lies on a 7-fold site of Hf, with 7 O at 2.10 to 2.58 Å.", "relaxation_energy_eV": {"HSE06": 0.8, "DD-r²SCAN": 0.84, "HISS": 0.94, "r²SCAN": 0.64}, "phonon_energy_meV": {"HSE06": 25, "DD-r²SCAN": 25, "HISS": 25, "r²SCAN": 24}, "Huang_Rhys_factor": {"HSE06": 24.0, "DD-r²SCAN": 26.0, "HISS": 30.0, "r²SCAN": 18.0}}, {"charge": -2, "net_spin_μB": 0, "structure_in_HSE06": "One Hg lies on a 7-fold site of Hf, with 7 O at 2.19 to 2.47 Å.", "relaxation_energy_eV": {"HSE06": 0.97, "DD-r²SCAN": 0.98, "HISS": 1.11, "r²SCAN": 0.82}, "phonon_energy_meV": {"HSE06": 25, "DD-r²SCAN": 25, "HISS": 27, "r²SCAN": 26}, "Huang_Rhys_factor": {"HSE06": 31.0, "DD-r²SCAN": 31.0, "HISS": 34.0, "r²SCAN": 24.0}}], "electron_capture": {"reaction": "Hg_Hf(-1) + e⁻ → Hg_Hf(-2)", "centre": "repulsive", "energy_released_eV": {"HSE06": 4.29, "DD-r²SCAN": 4.77, "HISS": 4.74, "r²SCAN": 3.66}, "barrier_on_the_curves_eV": {"HSE06": "over 2.5", "DD-r²SCAN": "over 2.5", "HISS": "over 2.5"}, "Marcus's_barrier_eV": {"HSE06": "over 2.5", "DD-r²SCAN": "over 2.5", "HISS": "over 2.5", "r²SCAN": "over 2.5"}, "emitted_light_eV": {"HSE06": 3.32, "DD-r²SCAN": 3.78, "HISS": 3.63, "r²SCAN": 2.85}, "its_width_at_0_K_eV": {"HSE06": 0.49, "DD-r²SCAN": 0.48, "HISS": 0.5, "r²SCAN": 0.47}, "absorbed_light_that_frees_the_carrier_eV": {"HSE06": 5.09, "DD-r²SCAN": 5.61, "HISS": 5.68, "r²SCAN": 4.3}, "doubts_on_the_cross_section": "In HSE06 the capture releases over three times its relaxation energy, where one vibration gives far too little, and other routes usually take over.", "direct_multiphonon_cross_section_at_300_K_cm²": {"HSE06": "under 1e-24", "DD-r²SCAN": "under 1e-24", "HISS": "under 1e-24", "r²SCAN": "under 1e-24"}, "in_HSE06": {"coupling_eV_per_u½Å": 0.0079, "coupling_taken_at": "Hg_Hf(-2)", "Sommerfeld_factor_at_300_K": 0.009}}, "hole_capture": {"reaction": "Hg_Hf(-2) + h⁺ → Hg_Hf(-1)", "centre": "attractive", "energy_released_eV": {"HSE06": 1.43, "DD-r²SCAN": 1.81, "HISS": 1.84, "r²SCAN": 0.92}, "barrier_rests_on_an_extended_curve_in": "HISS and r²SCAN", "barrier_on_the_curves_eV": {"r²SCAN": 0.04}, "Marcus's_barrier_eV": {"HSE06": 0.08, "DD-r²SCAN": 0.22, "HISS": 0.16, "r²SCAN": 0.01}, "emitted_light_eV": {"HSE06": 0.63, "DD-r²SCAN": 0.97, "HISS": 0.9, "r²SCAN": 0.29}, "its_width_at_0_K_eV": {"HSE06": 0.41, "DD-r²SCAN": 0.4}, "absorbed_light_that_frees_the_carrier_eV": {"HSE06": 2.4, "DD-r²SCAN": 2.8, "HISS": 2.94, "r²SCAN": 1.74}, "doubts_on_the_cross_section": "With the coupling at Hg_Hf(-2) instead, HSE06 gives 5e-17 cm². An attractive centre often captures much faster through its hydrogen-like states. A value over 1.4e-14 cm² passes what s-wave scattering allows at 300 K, so it only shows that the capture is very fast.", "direct_multiphonon_cross_section_at_300_K_cm²": {"HSE06": 1.8e-15, "DD-r²SCAN": 1.2e-17, "HISS": 1.5e-15, "r²SCAN": 3.6e-14}, "its_range_among_the_hybrids_in_decades": 2.2, "in_HSE06": {"coupling_eV_per_u½Å": 0.0097, "coupling_taken_at": "Hg_Hf(-1)", "Sommerfeld_factor_at_300_K": 30.0, "coefficient_at_300_K_cm³_per_s": 1.2e-08, "cross_section_cm²": {"150 K": 2.1e-15, "450 K": 2.1e-15}, "its_activation_energy_near_300_K_eV": 0.0}}, "agreement_between_methods": {"the_level_lies": {"in the gap's lower half": "HSE06, DD-r²SCAN, HISS and r²SCAN"}, "the_lower_barrier_on_the_curves_is": {"the hole's": "HSE06, DD-r²SCAN, HISS and r²SCAN"}, "the_electron's_capture_is": {"inverted": "HSE06, DD-r²SCAN, HISS and r²SCAN"}, "the_hole's_capture_is": {"inverted": "HSE06, DD-r²SCAN, HISS and r²SCAN"}, "range_of_λ_among_the_hybrids_as_percent_of_its_mean": 15}, "atoms_in_HSE06": {"orbital_that_takes_the_carrier": "By Löwdin's projections at x = 0.5 and one k-point, which can make like atoms differ, it has 28% on O2 (mostly p), 22% on O1 (mostly p), 18% on Hg1 (mostly d), 9% on O3 (mostly p) and 7% on O5 (mostly p), and 2% on the half of the atoms that is furthest from the defect.", "bonds_and_near_distances_that_change_most_Å_from_-1_to_-2": ["O2–Hg1 2.187 → 2.406", "O5–Hg1 2.345 → 2.465", "O7–Hg1 2.583 → 2.463", "O8–Hf1 2.163 → 2.265", "O1–Hg1 2.102 → 2.193", "Hf1–O2 2.080 → 1.996"], "columns": "atom | place at x = 0, in Å from the defect's middle | move to x = 1, in Å | moments at x = 0 and 1, in μB | Bader charges likewise", "nearest_atoms": ["Hg1 | 0.00 0.00 0.00 | -0.03 -0.04 -0.13 | 0.21 0.00 | 1.34 1.19", "O1 | 1.84 0.98 0.24 | 0.02 0.03 0.02 | 0.20 0.00 | -1.18 -1.29", "O2 | 0.72 -0.79 1.91 | -0.01 0.01 0.13 | 0.32 0.00 | -1.12 -1.31", "O3 | -0.77 1.39 -1.52 | -0.04 0.09 -0.09 | 0.09 0.00 | -1.29 -1.34", "O4 | 1.11 -1.78 -0.82 | -0.01 -0.03 0.01 | -0.01 0.00 | -1.29 -1.28", "O5 | -1.71 -1.27 0.98 | -0.08 -0.05 0.05 | 0.09 0.00 | -1.32 -1.37", "O6 | -1.31 1.59 1.22 | 0.03 -0.02 -0.03 | 0.00 0.00 | -1.35 -1.35", "O7 | -1.30 -1.27 -1.83 | -0.01 0.01 -0.01 | 0.00 0.00 | -1.37 -1.37", "Hf1 | 2.46 0.34 2.13 | -0.08 -0.02 -0.01 | 0.01 0.00 | 2.77 2.76", "O8 | 4.03 1.45 1.14 | 0.06 0.00 0.01 | 0.02 0.00 | -1.40 -1.41", "O9 | 0.24 -1.61 4.42 | -0.04 -0.07 0.10 | 0.02 0.00 | -1.35 -1.36"]}, "curves_in_HSE06": {"columns": "x | Q in u½Å | the cell's energy in eV above its own minimum, of Hg_Hf(-1) | of Hg_Hf(-2). Brackets mark a point that the curve leaves out, as one charge's electrons are changing their state there or before it, and a dash one that wasn't obtained.", "points": ["-1.80 | -5.31 | 2.628 | 6.129", "-1.37 | -4.03 | 1.426 | 4.229", "-0.93 | -2.75 | 0.623 | 2.719", "-0.48 | -1.42 | 0.157 | 1.547", "0.00 | 0.00 | 0.000 | 0.683", "0.25 | 0.74 | 0.038 | 0.379", "0.50 | 1.47 | 0.146 | 0.167", "0.75 | 2.21 | 0.313 | 0.041", "1.00 | 2.94 | 0.513 | 0.000", "1.46 | 4.30 | 0.928 | 0.136", "1.97 | 5.79 | (1.584) | 0.596", "2.49 | 7.32 | – | 1.398", "3.03 | 8.92 | – | 2.599"]}, "host_crystal": {"primitive_cell_Å": ["5.1136 0.0000 -0.0068", "0.0000 5.1816 0.0000", "-0.8647 0.0000 5.2237"], "supercell_matrix": [[-1, 2, -1], [1, 2, 1], [2, -1, -1]], "nearest_image_Å": 12.4, "means_over_directions_in_r²SCAN": {"optical_permittivity": 4.55, "static_permittivity": 17.6, "mean_longitudinal_optical_phonon_meV": 83}, "masses_of_one_band_and_valley_in_HSE06": {"electron": {"density_of_states": 1.6, "harmonic_mean": 1.3}, "hole": {"density_of_states": 3.1, "harmonic_mean": 2.7}}}, "notes_on_the_results": {"notes_with_values_in_HSE06_unless_they_name_another_method": ["In DD-r²SCAN the carrier moves to other atoms on the way to the valence band, and the curves follow it. Its first orbital might give a lower barrier.", "In HISS the carrier changes its orbital on the defect between the minima. The curves keep to one orbital, so barriers beyond that change are less sure."]}, "run_times": ["HSE06 relaxation and search for lower electronic states in our DFT code, 3 runs (144 atoms): 32 to 38 s each on one H200.", "HSE06 in our DFT code: both charges' relaxations, the points of both curves, and the searches for lower electronic states (144 atoms): 278 s on one H200.", "HSE06 relaxation of the perfect supercell, and band edges in the primitive cell, in our DFT code (144 atoms): 19 s on one H200.", "HSE06 electron–phonon couplings with the band edges in our DFT code (144 atoms): 156 s on one H200.", "DD-r²SCAN in our DFT code: both charges' relaxations, the points of both curves, and the searches for lower electronic states (144 atoms): 299 s on one H200.", "DD-r²SCAN relaxation of the perfect supercell, and band edges in the primitive cell, in our DFT code (144 atoms): 17 s on one H200.", "HISS in our DFT code: both charges' relaxations, the points of both curves, and the searches for lower electronic states (144 atoms): 371 s on one H200.", "HISS relaxation of the perfect supercell, and band edges in the primitive cell, in our DFT code (144 atoms): 49 s on one H200.", "r²SCAN in our DFT code: both charges' relaxations, the points of both curves, and the searches for lower electronic states (144 atoms): 975 s on 32 vCPUs (AMD EPYC).", "r²SCAN relaxation of the perfect supercell, and band edges in the primitive cell, in our DFT code (144 atoms): 20 s on 32 vCPUs (AMD EPYC)."]}